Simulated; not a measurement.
{"formula": "FeCoGa2", "space_group": "P4/mmm", "property": "a calculation that gave no result", "of": {"calculation": "the spins' linear response", "settings": {"transition": "Néel", "functional": "r2SCAN"}}, "method": {"name": "the spins' linear response, for the crystal as relaxed in r²SCAN", "program": "dft"}, "notes": ["The remaining notes are on the crystal's structure and ground state.", "r²SCAN puts the magnetic metals Cr, Fe and Co too low in energy beside many of their compounds, so one that has been made can seem unstable, most of all where that element is among its competing phases.", "r²SCAN can give a metal moments that are too large, or that the real one lacks, and can choose the wrong order."], "caution": "The crystal's structure or ground state is in some doubt; see the notes after the results.", "structure": {"cell": {"a": 4.188, "c": 2.751}, "sites": [["Fe", "1a", 0, 0, 0], ["Co", "1c", 0.5, 0.5, 0], ["Ga", "2e", 0, 0.5, 0.5]], "relaxed_in": "r²SCAN", "starting_structure": "a calculated one from the Open Quantum Materials Database"}, "ground_state": {"method": "r²SCAN", "program": "dft", "energy_above_hull_meV_per_atom": 128, "magnetic_order": "antiferromagnetic"}, "notes_on_the_results": {"notes": ["The calculation in r²SCAN gave no ordering temperature. The response couldn't be completed, as happens where a moment dies on the finer mesh or the state is unstable, so there are no values.", "The remaining notes are on the crystal's structure and ground state.", "Another structure of this formula, one from the Materials Project in space group P4/mmm too but with its atoms arranged differently, lies 35 meV per atom below the crystal."]}, "run_times": {"this_calculation": ["r²SCAN single point (8 atoms, 160 k-points, spin-polarised, light settings): 12 s on 4 vCPUs (AMD EPYC).", "r²SCAN single point with exchange couplings, stopped by an error (8 atoms, 864 k-points, spin-polarised): 2.7 min on 16 vCPUs (AMD EPYC).", "Together these used 44 vCPU-minutes."]}}